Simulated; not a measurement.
{"formula": "Ba2NiSbN", "space_group": "P4/mmm", "property": "Bader charges", "method": {"name": "r²SCAN+rVV10, with Bader's analysis of the density", "program": "our DFT code", "known_error": "In our tests on over 100 crystals, our DFT code's and VASP's mean charges of an element differed by 0.01 e in the median, and by about 0.3 e at most, in perchlorates, where our DFT code's match a calculation with all the electrons."}, "notes": ["A Bader charge is not an oxidation state: in a salt it's usually smaller, and in an alloy it also counts how the atoms share the space.", "Our own script averages the atoms' charges, and gives any maximum of the density on a bond between two like atoms of a non-metal or metalloid to those atoms.", "Electrons between the atoms, as in an electride, count as an atom's unless the density has a maximum there.", "The values leave out spin–orbit coupling."], "values": {"mean_charges_e": {"Ba": 1.27, "Ni": 0.17, "Sb": -1.34, "N": -1.38}, "mean_basin_volumes_Å3": {"Ba": 26.2, "Ni": 19.3, "Sb": 40.6, "N": 15.6}}, "structure": {"cell": {"a": 6.026, "c": 3.523}, "sites": [["Ba", "2e", 0, 0.5, 0.5], ["Ni", "1a", 0, 0, 0], ["Sb", "1c", 0.5, 0.5, 0], ["N", "1b", 0, 0, 0.5]], "relaxed_in": "r²SCAN+rVV10", "starting_structure": "a calculated one from the Alexandria database"}, "ground_state": {"method": "r²SCAN+rVV10", "program": "our DFT code", "energy_above_hull_meV_per_atom": 89, "magnetic_order": "none"}, "run_times": {"this_property": ["Our DFT code, r²SCAN+rVV10 single point with Bader charges (5 atoms, 648 k-points): 23 s on 4 vCPUs (Intel Xeon)."]}}